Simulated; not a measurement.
{"formula": "GeTa(PO4)3", "space_group": "R3c", "property": "second-order optical susceptibility", "method": {"name": "r²SCAN perturbation theory to third order, for the electrons at low frequency with the ions held", "program": "The DFT code, with our own scripts for the figures over directions", "known_error": "In our tests on 17 crystals with gaps over 1.5 eV in r²SCAN, a main entry was typically 15% from the one measured with infrared light and at worst 3 times it, in NaNO₂, and small entries were far rougher."}, "notes": ["The response has local fields but no excitons, and keeps r²SCAN's own gap, which is about 4.4 eV on its k-mesh, though a mesh can miss the band edges.", "d is half of χ⁽²⁾, in Voigt's notation with x along a and z along c. Symmetry, and Kleinman's at low frequency, gives the entries that aren't listed, and all change sign in the inverted crystal.", "A powder's d is Kurtz and Perry's root mean square over orientations, which ignores phase matching. The largest d is a size, without its sign.", "The values leave out spin–orbit coupling.", "The remaining notes are on the crystal's structure and ground state.", "In a wide-gap oxide of Ti, V, Nb, Ta, Mo or W, the gap in r²SCAN is typically 0 to 15% below the measured edge of absorption, by our tests.", "With spin–orbit coupling a gap in r²SCAN is usually too narrow, so it needn't be nearer the real one than the gap without."], "caution": "Some of these results are doubtful; see the notes after them.", "values": {"powder_d_pm_per_V": 1.22, "largest_d_with_pump_and_harmonic_polarised_alike_pm_per_V": 2.03, "light_polarised_for_that_d": "along c", "d_pm_per_V": {"d33": -2.03, "d22": 1.01, "d31": 0.84}, "refractive_indices_for_light_polarised": {"across c": 1.726, "along c": 1.694}, "miller_ratio_pm_per_V": 0.167}, "structure": {"cell": {"a": 8.468, "c": 21.716}, "sites": [["Ge", "6a", 0, 0, -0.0006], ["Ta", "6a", 0, 0, 0.2163], ["P", "18b", 0.0222, 0.2925, 0.104], ["O", "18b", 0.0166, 0.2038, 0.7625], ["O", "18b", 0.0516, 0.2049, 0.0472], ["O", "18b", 0.1608, 0.4727, 0.8279], ["O", "18b", 0.1923, 0.4747, 0.1133]], "relaxed_in": "r²SCAN", "starting_structure": "a calculated one from the Materials Project"}, "ground_state": {"method": "r²SCAN", "program": "dft", "energy_above_hull_meV_per_atom": 0, "magnetic_order": "none"}, "notes_on_the_results": {"notes": ["Miller's ratio is the powder's d over the cube of the mean linear susceptibility. The run bounds its own numerical error at 0.01 pm/V in an entry of d.", "A vibration at Γ is imaginary, at 42i cm⁻¹, so in r²SCAN the crystal would distort, unless zero-point motion or heat holds it. The values are for the structure as it stands."]}, "run_times": {"this_property": ["r²SCAN DFPT Raman tensors and χ⁽²⁾ with their ground state (34 atoms, 2×2×2 k-mesh, 3×3×3 k-mesh for the density and further k-points of its own for the field's response): 98 s on 16 vCPUs (Intel Xeon)."]}}